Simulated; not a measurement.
{"formula": "Pd9Bi2Te", "space_group": "P4/mmm", "property": "electric field gradients and quadrupole couplings", "method": {"name": "r²SCAN", "program": "our DFT code", "known_error": "In our tests on 74 crystals, 83 quadrupole couplings of various elements lay typically 10% from the measured ones, and within 25% four times in five, though small ones can be far off."}, "notes": ["The gradients are for atoms at rest. Vzz is the tensor's principal value of largest size. A coupling is the size of eQVzz/h, for the isotope's tabulated quadrupole moment Q (Stone, IAEA, INDC(NDS)-0833, 2021, and for Bi arXiv:2503.19488). A site's number counts its element's sites in the structure's order. The gradients are calculated with harder PAW data than usual, which can change the gradients at elements other than Bi by about a tenth.", "Spin–orbit coupling is left out, which can move the gradients at and beside Bi and Te. In our tests it moved some heavy elements' by next to nothing, and Bi's in Bi₂Se₃ by over half.", "At Pd1, Pd2, Pd3 and Pd4, a coarser mesh of k-points may change the gradient by up to a quarter, or by 0.04 × 10²¹ V/m² where it is small."], "caution": "Some of these results are doubtful; see the notes after them.", "values": {"sites": {"Pd1": {"Vzz_1e21_V_per_m2": -7.23, "asymmetry": 0.0, "isotope": "105Pd", "quadrupole_coupling_size_MHz": 115, "highest_NQR_line_MHz": 34.6}, "Pd2": {"Vzz_1e21_V_per_m2": -7.69, "asymmetry": 0.01, "isotope": "105Pd", "quadrupole_coupling_size_MHz": 123, "highest_NQR_line_MHz": 36.8}, "Pd3": {"Vzz_1e21_V_per_m2": -8.85, "asymmetry": 0.0, "isotope": "105Pd", "quadrupole_coupling_size_MHz": 141, "highest_NQR_line_MHz": 42.4}, "Pd4": {"Vzz_1e21_V_per_m2": -7.63, "asymmetry": 0.12, "isotope": "105Pd", "quadrupole_coupling_size_MHz": 122, "highest_NQR_line_MHz": 36.4}, "Bi": {"Vzz_1e21_V_per_m2": -4.24, "asymmetry": 0.0, "Vzz_axis": "along c", "isotope": "209Bi", "quadrupole_coupling_size_MHz": 43.3, "highest_NQR_line_MHz": 7.21}, "Te": {"Vzz_1e21_V_per_m2": null}}}, "structure": {"cell": {"a": 4.075, "c": 12.384}, "sites": [["Pd", "1a", 0, 0, 0], ["Pd", "2e", 0, 0.5, 0.5], ["Pd", "2g", 0, 0, 0.3358], ["Pd", "4i", 0, 0.5, 0.1672], ["Bi", "2h", 0.5, 0.5, 0.3299], ["Te", "1c", 0.5, 0.5, 0]], "relaxed_in": "r²SCAN", "starting_structure": "a calculated one from the Alexandria database"}, "ground_state": {"method": "r²SCAN", "program": "our DFT code", "energy_above_hull_meV_per_atom": 65, "magnetic_order": "none"}, "notes_on_the_results": {"notes": ["In 10²¹ V/m², Vzz comes out as −0.91 (asymmetry 0.00) at Te. That isn't given as a value, since it changes much with the k-points.", "At Bi, a coarser mesh of k-points changes the gradient by 10%.", "By Löwdin's projections, Bi's p orbital along the axis of Vzz holds 1.02 electrons, and the two across it 0.99 each on average. These counts move charge from anions to cations, so they compare only between sites with like neighbours, and to about 0.03 electron. In our tests an imbalance of under 0.2 electron followed the gradient poorly.", "The gradient at Pd1, Pd2, Pd3 and Pd4 is what is left of large parts that cancel. In our repeats of gradients over 0.3 × 10²¹ V/m² that passed our other checks, our DFT code's and VASP's sizes differed by over a quarter at 3 of 36 sites of Pd and 12 of 55 of Pt."]}, "run_times": {"this_property": ["Our DFT code, r²SCAN single point with electric field gradients (12 atoms, 968 k-points, 800 eV cutoff): 30 s on 16 vCPUs (AMD EPYC).", "Our DFT code, r²SCAN single point with electric field gradients (12 atoms, 432 k-points, 800 eV cutoff): 2.0 min on 4 vCPUs (Intel Xeon).", "Our DFT code, r²SCAN single point (12 atoms, 432 k-points): 93 s on 4 vCPUs (Intel Xeon).", "Together these used 22 vCPU-minutes."]}}